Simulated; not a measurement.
{"material": "amorphous Hf₀.₅Zr₀.₅O₁.₇₁N₀.₁₉ on 4H-SiC", "family": "amorphous insulators on GaN and silicon carbide", "design": {"channel": "4H-SiC", "host": "Zr", "guest": "Hf", "share": 0.5, "nitrogen": 0.1}, "what": "one cell of amorphous Hf₀.₅Zr₀.₅O₁.₇₁N₀.₁₉", "formula": "Hf17Zr17N6O59", "method": "Quenched from the melt with the learned potential PET-MAD, which also gave the vibrations, and relaxed with its cell in r²SCAN (our DFT code). The gap with vibrations is from one snapshot, so its difference from the gap at rest is noisy. A gap is at Γ. It passes over one filled level for every 20 anions, and up to as many empty ones that are spread over fewer than ten atoms. The optical permittivity is from r²SCAN in VASP.", "check_against_measurements": {"summary": "Barriers for holes were compared with 18 photoemission values from three groups, mostly of simple oxides on GaN. A change of insulator within one group's values was 0.63 eV off, against 1.03 eV for predicting no change, but among the metal oxides alone it was hardly better than predicting no change. Barriers for electrons failed the same check (1.6 eV off, no better than no change), and oxynitrides, the interface's own dipole and the other properties are unchecked.", "properties": {"barrier for holes": {"bar": "missed, with an error in a change of 0.63 eV, where 0.5 was allowed and predicting no change gives 1.03", "least_change_taken_as_resolved": "0.65 eV"}}, "failed": {"barrier for electrons": "an error in a change of 1.63 eV, against a bar of 0.50 and 1.60 for predicting no change"}}, "known_limit": "Against 12 measured cases on GaN and SiC, ten of this method's conduction edges were within about 0.8 eV, as often high as low. MgO's was about 3 eV too low, and that of an oxide of Al and Ti 1.5 eV too high. So a change in the barrier for electrons between insulators was no better than predicting none.", "caveats": ["By our own rule, a cell is partly crystallised if its cations' strongest Bragg peak is over half a perfect crystal's. Glassy ones have 0.15 to 0.4 of it, and some lie between.", "The hybrid's gaps of these glasses can miss those of real films by about 2 eV either way. Silica's is 9.9 eV against a measured 8.9 (Afanas'ev and Stesmans, 2000), and MgO's barriers on GaN are 2.3 eV for holes and 0.1 for electrons, against a measured 1.2 and 2.8 (Supardan and colleagues, 2019)."], "quench_ps": 13.8, "partly_crystallised": false, "density_g_cm3": 7.221, "optical_permittivity_zz": 4.644, "gap_ev": {"r2scan": 3.609, "hse06": 4.545, "dielectric_dependent_pbe0": 5.002, "dielectric_dependent_pbe0_with_vibrations": 4.768}, "cations": {"Hf": {"anions_around": 6.471, "median_bond_angstrom": 2.116}, "Zr": {"anions_around": 6.529, "median_bond_angstrom": 2.143}}, "largest_force_left_ev_angstrom": 0.039, "structure_from_learned_potential": {"lattice_angstrom": [[10.905, 0.0, 0.0], [0.0, 10.905, 0.0], [0.0, 0.0, 10.905]], "sites_fractional": [["O", 0.1653, 0.187, 0.4492], ["Zr", 0.3756, 0.8635, 0.6695], ["N", 0.9462, 0.4324, 0.0578], ["O", 0.4521, 0.3896, 0.7638], ["Zr", 0.4105, 0.7472, 0.3913], ["Zr", 0.9864, 0.4606, 0.8604], ["N", 0.5176, 0.6187, 0.3233], ["Zr", 0.4864, 0.1858, 0.735], ["O", 0.4465, 0.3079, 0.0228], ["O", 0.7835, 0.604, 0.1868], ["Hf", 0.384, 0.2292, 0.1923], ["O", 0.8648, 0.436, 0.7119], ["O", 0.2922, 0.935, 0.5013], ["O", 0.2814, 0.119, 0.0832], ["O", 0.7626, 0.2765, 0.06], ["Hf", 0.1248, 0.6917, 0.3358], ["Hf", 0.6956, 0.9991, 0.5602], ["Zr", 0.3263, 0.3972, 0.9049], ["O", 0.0376, 0.8447, 0.402], ["Hf", 0.2557, 0.0677, 0.8999], ["O", 0.0137, 0.9087, 0.6281], ["O", 0.6467, 0.2572, 0.8281], ["O", 0.6318, 0.2055, 0.6052], ["Hf", 0.9111, 0.781, 0.5396], ["N", 0.4651, 0.0702, 0.887], ["O", 0.9523, 0.076, 0.4195], ["O", 0.3618, 0.1919, 0.5935], ["O", 0.2832, 0.2267, 0.8051], ["O", 0.1554, 0.4381, 0.7459], ["Zr", 0.512, 0.8978, 0.9551], ["O", 0.0897, 0.1268, 0.6605], ["O", 0.7565, 0.8419, 0.6486], ["Hf", 0.2362, 0.7204, 0.8897], ["N", 0.0405, 0.6269, 0.4914], ["N", 0.6214, 0.082, 0.4021], ["O", 0.9357, 0.2756, 0.848], ["O", 0.224, 0.6981, 0.7072], ["O", 0.4224, 0.7881, 0.8351], ["O", 0.0435, 0.2482, 0.2049], ["Zr", 0.1102, 0.4129, 0.1583], ["Zr", 0.9684, 0.0179, 0.781], ["Hf", 0.112, 0.0129, 0.5015], ["Hf", 0.1963, 0.2744, 0.6258], ["O", 0.9112, 0.8569, 0.8659], ["O", 0.904, 0.6515, 0.6744], ["O", 0.1083, 0.9903, 0.2474], ["Zr", 0.6887, 0.7101, 0.3162], ["O", 0.3323, 0.575, 0.935], ["Hf", 0.6577, 0.2728, 0.4159], ["Zr", 0.815, 0.9233, 0.0164], ["O", 0.7873, 0.6364, 0.4535], ["O", 0.4603, 0.8896, 0.13], ["O", 0.5706, 0.4394, 0.514], ["O", 0.2394, 0.9469, 0.7629], ["O", 0.6475, 0.0171, 0.0446], ["O", 0.8017, 0.8843, 0.423], ["O", 0.8487, 0.5968, 0.9112], ["Zr", 0.432, 0.081, 0.465], ["Hf", 0.5871, 0.9895, 0.2323], ["O", 0.556, 0.172, 0.178], ["O", 0.0627, 0.3833, 0.5344], ["O", 0.0724, 0.0872, 0.9295], ["Hf", 0.9398, 0.2033, 0.0255], ["O", 0.7317, 0.87, 0.2023], ["O", 0.2999, 0.3925, 0.2358], ["O", 0.2702, 0.6015, 0.4088], ["O", 0.9453, 0.815, 0.1321], ["Hf", 0.9252, 0.9485, 0.2789], ["Zr", 0.4253, 0.4568, 0.3773], ["O", 0.452, 0.2645, 0.3771], ["O", 0.2496, 0.8819, 0.9972], ["O", 0.5559, 0.8553, 0.3692], ["O", 0.8215, 0.3181, 0.5205], ["O", 0.8066, 0.2462, 0.3038], ["Zr", 0.1854, 0.5599, 0.5906], ["O", 0.8871, 0.0588, 0.1371], ["Hf", 0.2632, 0.9492, 0.1725], ["O", 0.6293, 0.4025, 0.2811], ["Zr", 0.8973, 0.502, 0.5349], ["O", 0.3827, 0.0493, 0.2856], ["O", 0.2694, 0.793, 0.2741], ["O", 0.1657, 0.3617, 0.9931], ["O", 0.8313, 0.0885, 0.6647], ["O", 0.3263, 0.4391, 0.5536], ["Zr", 0.5029, 0.5298, 0.6525], ["Hf", 0.6078, 0.1946, 0.9998], ["Zr", 0.9353, 0.6388, 0.0693], ["Hf", 0.79, 0.2649, 0.7103], ["O", 0.0818, 0.6288, 0.9337], ["Hf", 0.7949, 0.4052, 0.2008], ["O", 0.9385, 0.4385, 0.3267], ["O", 0.4313, 0.6998, 0.5765], ["O", 0.6781, 0.8138, 0.9282], ["O", 0.0863, 0.6, 0.1869], ["O", 0.8357, 0.0788, 0.9116], ["Hf", 0.7704, 0.7166, 0.7894], ["O", 0.6369, 0.6051, 0.7381], ["Zr", 0.983, 0.2602, 0.3904], ["N", 0.5138, 0.9889, 0.6257]]}, "structure_after_r2scan": {"lattice_angstrom": [[10.621, -0.032, 0.068], [-0.032, 10.953, -0.197], [0.068, -0.197, 11.101]], "sites_fractional": [["O", 0.1662, 0.1883, 0.4476], ["Zr", 0.3686, 0.8676, 0.6726], ["N", 0.9422, 0.4336, 0.0589], ["O", 0.4574, 0.3901, 0.7606], ["Zr", 0.4053, 0.749, 0.3986], ["Zr", 0.9883, 0.4574, 0.8613], ["N", 0.5215, 0.6212, 0.3332], ["Zr", 0.4881, 0.1795, 0.7352], ["O", 0.4462, 0.3021, 0.0233], ["O", 0.7815, 0.6042, 0.1912], ["Hf", 0.3822, 0.2266, 0.1957], ["O", 0.8704, 0.4353, 0.7106], ["O", 0.2889, 0.9344, 0.5032], ["O", 0.2764, 0.1126, 0.0898], ["O", 0.7609, 0.274, 0.0641], ["Hf", 0.1212, 0.6863, 0.3361], ["Hf", 0.6961, 0.0005, 0.5605], ["Zr", 0.3351, 0.3969, 0.9053], ["O", 0.0221, 0.8364, 0.391], ["Hf", 0.2606, 0.0684, 0.9067], ["O", 0.016, 0.9117, 0.6154], ["O", 0.648, 0.2495, 0.8299], ["O", 0.6346, 0.2079, 0.6044], ["Hf", 0.9065, 0.7799, 0.5392], ["N", 0.4694, 0.0632, 0.8877], ["O", 0.9391, 0.0797, 0.4174], ["O", 0.3656, 0.1998, 0.5933], ["O", 0.2905, 0.2213, 0.8077], ["O", 0.1594, 0.4344, 0.7452], ["Zr", 0.5135, 0.8927, 0.9569], ["O", 0.0886, 0.1301, 0.654], ["O", 0.7546, 0.8451, 0.6539], ["Hf", 0.2361, 0.7172, 0.8898], ["N", 0.0395, 0.6282, 0.4917], ["N", 0.6197, 0.0823, 0.4041], ["O", 0.9316, 0.2762, 0.8495], ["O", 0.2181, 0.6951, 0.7117], ["O", 0.4219, 0.7919, 0.8294], ["O", 0.0452, 0.2515, 0.2014], ["Zr", 0.1117, 0.4142, 0.1544], ["Zr", 0.9762, 0.0174, 0.7754], ["Hf", 0.1069, 0.0144, 0.4858], ["Hf", 0.1955, 0.275, 0.6272], ["O", 0.9203, 0.8587, 0.8594], ["O", 0.9026, 0.6512, 0.6701], ["O", 0.1143, 0.9948, 0.2742], ["Zr", 0.6905, 0.7162, 0.3211], ["O", 0.3401, 0.5763, 0.9298], ["Hf", 0.6563, 0.2723, 0.4172], ["Zr", 0.8246, 0.9238, 0.0137], ["O", 0.7841, 0.6366, 0.4537], ["O", 0.4577, 0.8878, 0.1291], ["O", 0.5801, 0.4385, 0.5151], ["O", 0.2266, 0.9479, 0.77], ["O", 0.6496, 0.0122, 0.0469], ["O", 0.7907, 0.8802, 0.4273], ["O", 0.8496, 0.5975, 0.9085], ["Zr", 0.4272, 0.0827, 0.4642], ["Hf", 0.5857, 0.9916, 0.2317], ["O", 0.556, 0.1696, 0.1761], ["O", 0.0678, 0.3899, 0.5327], ["O", 0.0738, 0.0947, 0.9248], ["Hf", 0.9407, 0.2038, 0.0236], ["O", 0.7388, 0.8772, 0.2062], ["O", 0.3019, 0.3944, 0.2351], ["O", 0.2698, 0.6006, 0.4082], ["O", 0.9517, 0.8165, 0.1244], ["Hf", 0.9183, 0.949, 0.2778], ["Zr", 0.4313, 0.458, 0.3745], ["O", 0.4484, 0.2633, 0.377], ["O", 0.2477, 0.8793, 0.9989], ["O", 0.5473, 0.86, 0.3623], ["O", 0.828, 0.3148, 0.518], ["O", 0.8039, 0.2501, 0.3006], ["Zr", 0.1839, 0.5586, 0.5885], ["O", 0.8989, 0.0577, 0.1351], ["Hf", 0.2616, 0.9439, 0.175], ["O", 0.6191, 0.4011, 0.2834], ["Zr", 0.8933, 0.5031, 0.5358], ["O", 0.3805, 0.0494, 0.2856], ["O", 0.2666, 0.7921, 0.2772], ["O", 0.1667, 0.3637, 0.9884], ["O", 0.8323, 0.0877, 0.6697], ["O", 0.3341, 0.4465, 0.5513], ["Zr", 0.5012, 0.5286, 0.6507], ["Hf", 0.608, 0.1862, 0.9976], ["Zr", 0.9316, 0.6359, 0.0693], ["Hf", 0.7919, 0.2658, 0.7084], ["O", 0.0842, 0.6225, 0.9379], ["Hf", 0.7915, 0.4058, 0.2029], ["O", 0.9402, 0.4396, 0.327], ["O", 0.428, 0.7059, 0.5789], ["O", 0.6832, 0.8077, 0.935], ["O", 0.0857, 0.5995, 0.1852], ["O", 0.8365, 0.0766, 0.9136], ["Hf", 0.7737, 0.7178, 0.7893], ["O", 0.6363, 0.609, 0.7364], ["Zr", 0.9841, 0.2636, 0.3866], ["N", 0.5094, 0.9957, 0.6258]]}, "run_times": ["r²SCAN and HSE06 on the channel's crystal in our DFT code (8 atoms): 8 s on 16 vCPUs (Intel Xeon).", "melt, quench and vibrations of the glass with PET-MAD, 6 runs (99 atoms): 913 to 2,389 s each on 4 vCPUs (AMD EPYC, Intel Xeon).", "r²SCAN relaxation of the glass in our DFT code, 6 runs (99 atoms): 178 to 610 s each on 16 vCPUs (Intel Xeon).", "levels of the glass in our DFT code, once with HSE06 and twice with dielectric-dependent PBE0, 6 runs (99 atoms): 324 to 1,142 s each on 16 vCPUs (AMD EPYC, Intel Xeon).", "melt and quench of the insulator on the channel with PET-MAD, 10 runs (272 atoms): 1,339 to 4,068 s each on 16 vCPUs (AMD EPYC).", "r²SCAN relaxation of the stack in our DFT code, 10 runs (368 atoms): 256 to 518 s each on 16 vCPUs (Intel Xeon)."]}